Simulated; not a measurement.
{"material": "amorphous Al₅₉Ba₁₄Hf₁₄Si₁₃ oxynitride with 48% N", "family": "amorphous high-κ oxides", "design": {"base": "Al", "second": "Si", "second_percent": 13, "third": "Hf", "third_percent": 14, "fourth": "Ba", "fourth_percent": 14, "nitrogen": 48}, "nominal_atomic_percent": {"Al": 26.08, "Ba": 6.19, "Hf": 6.19, "N": 26.78, "O": 29.01, "Si": 5.75}, "method": "One cell of this glass, which learned potentials quenched from the melt and DFT then relaxed. One cell's values scatter about the glass's. Springs kept the hot anions from pairing. So fast a quench leaves more disorder than a real glass has, and the composition may really crystallise or unmix. VASP then calculated the cells in r²SCAN+rVV10 at one k-point, without spin. A cell counts as relaxed if no force is over 0.15 eV/Å. A learned potential proposes how the ions follow a strain or a field, and directions in which it slides are pinned. That can leave one cell's modulus a fifth too high. The moduli are Voigt's averages, an upper bound. Neighbours are counted within 1.32 times the cation's usual distance to its three nearest anions, and their means are over the cations. The mean bond length averages each kind of bond's median. The formation energy is from the elements' crystals and molecules, whose runs had their own cutoff and k-meshes, with no correction. The electrons' responses are plain r²SCAN's. The spectrum is of independent electrons on a finer mesh, with the empty bands raised by HSE06's shift. Tauc's line is fitted where α is 30,000 to 200,000 per cm, and no gap is given where it ends well below the cells' lowest transitions. The index is at 633 nm, from ε∞ in a finite field, with that spectrum's dispersion.", "check_against_measurements": {"summary": "Against measurements on dense films and bulk glasses of oxides and oxynitrides, this method's mean error, and its root-mean-square error in a change, were: density 1% low and 5% (45 cases); Young's modulus 18% low and 21% (29 cases); index 1% high and 3% (34 cases); dielectric constant κ 3% low and 37% (76 cases); Tauc gap 13% low and 23% (31 cases, and 1 with no value). Over amorphous materials of all sorts, they were 1% high and 2% for 50 bond lengths, and 1% high and 13% for 53 coordination numbers. No formation energy or thermal conductivity was compared.", "properties": {"density": {"bar": "met", "least_change_taken_as_resolved": "12%"}, "Young's modulus": {"bar": "missed, with an error in a change of 21% (23% among films), against a bar of 11% and 64% for predicting no change", "least_change_taken_as_resolved": "26%"}, "refractive index": {"bar": "missed, with an error in a change of 4.1% among films, against a bar of 3.5% and 19% for predicting no change", "least_change_taken_as_resolved": "7%"}, "dielectric constant κ": {"bar": "missed, with an error in a change of 37% (45% among films), against a bar of 15% and 90% for predicting no change", "least_change_taken_as_resolved": "57%"}, "Tauc gap": {"bar": "missed, with an error in a change of 23%, against a bar of 9% and 39% for predicting no change", "least_change_taken_as_resolved": "26%"}, "mean bond length": {"bar": "missed, with an error in a change of 2.7% among films, against a bar of 2% and 22% for predicting no change", "least_change_taken_as_resolved": "4%"}, "mean coordination number": {"bar": "missed, with an error in a change of 13% (15% among films), against a bar of 10% and 69% for predicting no change", "least_change_taken_as_resolved": "17%"}}}, "atoms_in_the_cell": {"Al": 27, "Ba": 6, "Hf": 6, "N": 27, "O": 30, "Si": 6}, "density_g_per_cm3": 4.621, "youngs_modulus_gpa": 146.961, "mean_coordination": 4.911, "mean_bond_length_angstrom": 2.122, "formation_energy_ev_per_atom": -2.328, "bulk_modulus_gpa": 111.26, "shear_modulus_gpa": 57.413, "failures": [], "structure_from_the_learned_potential": {"cubic_cell_side_angstrom": 10.958, "positions_angstrom": {"Al": [[2.121, 0.73, 6.455], [8.154, 2.029, 0.503], [2.707, 3.333, 7.295], [3.798, 0.162, 8.311], [10.488, 6.202, 3.644], [10.529, 9.461, 10.511], [3.575, 9.806, 5.127], [3.27, 5.179, 5.126], [6.134, 1.753, 9.314], [4.321, 1.369, 3.945], [2.768, 2.268, 1.191], [10.053, 6.644, 1.273], [10.456, 9.692, 7.388], [1.387, 9.067, 2.673], [7.346, 10.342, 0.888], [7.49, 7.481, 2.663], [0.579, 3.898, 0.863], [8.669, 4.46, 10.606], [5.662, 3.214, 6.038], [9.342, 9.267, 2.934], [5.179, 1.134, 0.984], [1.905, 7.504, 0.459], [10.517, 2.047, 6.482], [0.351, 4.094, 8.74], [1.347, 7.834, 5.163], [7.916, 9.126, 9.052], [5.457, 6.992, 5.258]], "Ba": [[4.645, 8.552, 2.432], [8.51, 6.782, 6.371], [3.353, 7.631, 7.946], [4.973, 4.563, 1.859], [7.014, 10.813, 5.867], [8.462, 3.148, 3.94]], "Hf": [[1.411, 2.798, 4.099], [6.811, 6.675, 10.272], [5.626, 4.919, 8.043], [10.379, 6.725, 9.402], [8.213, 3.137, 7.937], [0.062, 10.639, 4.71]], "N": [[1.117, 3.46, 6.194], [2.459, 9.124, 1.168], [4.144, 4.155, 6.481], [7.46, 4.914, 9.132], [5.574, 0.104, 8.702], [2.179, 4.091, 8.812], [4.217, 2.059, 2.29], [10.209, 5.187, 5.051], [7.939, 2.092, 9.642], [3.395, 9.81, 9.604], [2.398, 4.538, 3.586], [0.328, 0.323, 6.735], [1.917, 6.246, 5.947], [10.793, 5.652, 7.749], [0.714, 10.851, 10.851], [6.193, 8.48, 9.503], [5.545, 10.268, 0.532], [9.295, 7.339, 2.823], [4.618, 5.471, 9.765], [2.643, 1.42, 4.826], [10.894, 10.275, 2.495], [1.085, 7.275, 3.407], [0.98, 2.2, 1.777], [0.2, 5.281, 2.051], [0.057, 7.783, 0.269], [1.911, 9.525, 4.427], [10.536, 4.476, 10.365]], "O": [[8.526, 7.444, 9.007], [4.672, 5.821, 4.265], [2.931, 1.612, 7.765], [2.822, 6.443, 1.604], [7.699, 9.278, 2.241], [10.247, 2.868, 8.058], [7.038, 1.063, 1.467], [5.782, 6.591, 6.966], [10.63, 1.73, 4.527], [8.689, 1.945, 6.314], [6.47, 6.858, 1.352], [6.825, 7.466, 4.272], [5.287, 2.372, 10.689], [8.661, 9.792, 10.596], [6.001, 2.721, 7.794], [2.092, 6.43, 10.035], [4.325, 8.283, 5.427], [8.734, 6.208, 0.179], [10.884, 8.802, 8.859], [7.109, 4.252, 6.242], [3.245, 10.311, 6.797], [5.766, 2.082, 4.771], [4.766, 10.617, 4.144], [2.509, 4.003, 0.45], [3.148, 0.848, 0.255], [8.109, 3.678, 1.121], [9.549, 1.19, 1.117], [8.675, 9.765, 7.604], [10.934, 8.631, 6.025], [9.159, 9.962, 4.539]], "Si": [[0.104, 0.703, 1.316], [2.402, 10.375, 10.934], [1.771, 5.824, 2.695], [0.529, 5.177, 6.205], [2.952, 4.974, 9.987], [5.191, 9.835, 9.9]]}}, "structure_relaxed_by_dft": {"cubic_cell_side_angstrom": 10.946, "positions_angstrom": {"Al": [[2.117, 0.743, 6.454], [8.142, 2.018, 0.498], [2.716, 3.337, 7.292], [3.793, 0.162, 8.293], [10.477, 6.181, 3.645], [10.502, 9.459, 10.501], [3.569, 9.795, 5.118], [3.29, 5.185, 5.108], [6.125, 1.746, 9.307], [4.326, 1.375, 3.948], [2.768, 2.276, 1.206], [10.034, 6.62, 1.272], [10.439, 9.686, 7.376], [1.387, 9.047, 2.67], [7.325, 10.325, 0.887], [7.48, 7.486, 2.672], [0.574, 3.883, 0.86], [8.652, 4.443, 10.58], [5.666, 3.205, 6.041], [9.333, 9.253, 2.931], [5.155, 1.125, 0.987], [1.891, 7.504, 0.452], [10.502, 2.052, 6.462], [0.355, 4.101, 8.729], [1.357, 7.829, 5.153], [7.895, 9.118, 9.038], [5.462, 6.997, 5.257]], "Ba": [[4.633, 8.536, 2.43], [8.498, 6.732, 6.39], [3.373, 7.615, 7.94], [4.98, 4.562, 1.829], [6.983, 10.747, 5.853], [8.396, 3.064, 3.898]], "Hf": [[1.414, 2.805, 4.104], [6.814, 6.672, 10.263], [5.611, 4.903, 8.053], [10.371, 6.723, 9.402], [8.202, 3.123, 7.912], [0.069, 10.626, 4.705]], "N": [[1.134, 3.461, 6.195], [2.461, 9.111, 1.162], [4.149, 4.153, 6.462], [7.456, 4.905, 9.113], [5.569, 0.098, 8.688], [2.184, 4.104, 8.801], [4.226, 2.079, 2.3], [10.214, 5.158, 5.051], [7.929, 2.081, 9.628], [3.375, 9.809, 9.585], [2.413, 4.533, 3.579], [0.329, 0.33, 6.731], [1.938, 6.246, 5.938], [10.796, 5.659, 7.743], [0.709, 10.849, 10.84], [6.176, 8.47, 9.49], [5.522, 10.252, 0.538], [9.283, 7.319, 2.825], [4.615, 5.495, 9.772], [2.648, 1.425, 4.824], [10.886, 10.255, 2.491], [1.084, 7.258, 3.406], [0.984, 2.195, 1.786], [0.199, 5.267, 2.047], [0.044, 7.786, 0.285], [1.917, 9.513, 4.408], [10.522, 4.47, 10.353]], "O": [[8.511, 7.441, 9.003], [4.697, 5.826, 4.245], [2.937, 1.619, 7.76], [2.81, 6.437, 1.591], [7.695, 9.266, 2.234], [10.231, 2.892, 8.027], [7.025, 1.059, 1.471], [5.775, 6.578, 6.959], [10.623, 1.743, 4.527], [8.672, 1.919, 6.296], [6.47, 6.853, 1.354], [6.829, 7.516, 4.292], [5.269, 2.363, 10.676], [8.635, 9.791, 10.582], [5.981, 2.718, 7.794], [2.068, 6.435, 10.013], [4.318, 8.275, 5.427], [8.731, 6.194, 0.163], [10.871, 8.795, 8.849], [7.115, 4.238, 6.247], [3.237, 10.308, 6.78], [5.778, 2.072, 4.773], [4.761, 10.609, 4.138], [2.497, 3.998, 0.449], [3.149, 0.835, 0.305], [8.086, 3.675, 1.114], [9.542, 1.209, 1.136], [8.659, 9.74, 7.585], [10.933, 8.64, 6.004], [9.143, 9.972, 4.523]], "Si": [[0.106, 0.704, 1.321], [2.395, 10.367, 10.921], [1.768, 5.811, 2.689], [0.55, 5.176, 6.204], [2.949, 4.981, 9.982], [5.175, 9.826, 9.891]]}}, "run_times": ["melt and quench on the learned potential PET-MAD-S 1.6 (with VASP's single points, to correct its pressure), 6 runs (99 to 102 atoms): 6,360 to 7,064 s each on 4 vCPUs (AMD EPYC).", "r²SCAN+rVV10 relaxation in VASP, 6 runs (99 to 102 atoms): 376 to 716 s each on 16 vCPUs (AMD EPYC).", "r²SCAN response to a field in VASP, 4 runs (99 to 102 atoms): 1,175 to 1,687 s each on 16 vCPUs (AMD EPYC).", "r²SCAN+rVV10 force constants in VASP, 4 runs (99 to 102 atoms): 729 to 962 s each on 16 vCPUs (AMD EPYC).", "r²SCAN+rVV10 elastic constants in VASP, 6 runs (99 to 102 atoms): 966 to 1,246 s each on 16 vCPUs (AMD EPYC).", "HSE06 levels in VASP, 4 runs (99 to 102 atoms): 131 to 273 s each on 16 vCPUs (AMD EPYC, Intel Xeon).", "r²SCAN optical spectrum in VASP, 4 runs (99 to 102 atoms): 446 to 663 s each on 16 vCPUs (AMD EPYC, Intel Xeon)."]}